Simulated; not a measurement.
{"formula": "Tl3CdPu2S6", "space_group": "C2/m", "property": "effective masses", "method": {"name": "r²SCAN+rVV10 without spin–orbit coupling or phonons, as the bare bands' conductivity masses, averaged over each edge's carriers at 300 K", "program": "The DFT code and BoltzTraP2 26.3.1"}, "notes": ["A carrier's mass is the harmonic mean over directions.", "The distance to the next band is the least at one k-point, among the states within 0.1 eV of the edge.", "The moments are held in their order, which a real crystal may have lost at 300 K. Another order, even of nearly the same energy, can halve or double a heavy mass.", "Values are capped at 50 mₑ. A heavier mass is only rough, and the interpolation's noise can make it far too light.", "The magnetic cell is 4 times as large as the crystal's primitive cell. That folds the bands, so the next band can be the same one, brought from another wavevector.", "In reality an actinide's 5f bands are much changed by spin–orbit coupling and by correlation, which are left out, so the figures for any edge that is made of them are only a rough guide.", "The remaining notes are on the crystal's structure and ground state.", "A partly filled 5f shell has several states in r²SCAN, and a calculation can end in one that is up to 0.1 eV per atom above the lowest, with another gap and another ranking of the magnetic orders.", "r²SCAN puts the filled 5f levels of plutonium too high and the empty ones too low, so the real gap may be much wider than r²SCAN's.", "The ground state's band edges weren't searched for again with spin–orbit coupling, so its gap with that may be too wide. The ground state's two gaps alone don't show whether spin–orbit coupling has inverted the bands.", "r²SCAN+rVV10 can choose the wrong magnetic order, or give one to a crystal that really has none."], "caution": "Some of these results are doubtful; see the notes after them.", "values": {"electron_mass_mₑ": 14, "electron_masses_by_direction_mₑ": {"along b": 5.4, "normal to the ab plane": "over 50", "along a": "over 50"}, "electron_density_of_states_mass_mₑ": 8.8, "effective_density_of_conduction_states_at_300_K_per_cm3": 6.5e+20, "distance_to_the_next_conduction_band_of_its_spin_eV": 0.0, "hole_mass_mₑ": 44, "hole_masses_by_direction_mₑ": {"along b": 21, "at 14° from [101]": "over 50", "at 7° from [10−1]": "over 50"}, "hole_density_of_states_mass_mₑ": 11, "effective_density_of_valence_states_at_300_K_per_cm3": 8.9e+20, "distance_to_the_next_valence_band_of_its_spin_eV": 0.0}, "structure": {"cell": {"a": 6.943, "b": 11.966, "c": 7.765, "beta": 106.98}, "sites": [["Tl", "2a", 0, 0, 0], ["Tl", "4g", 0, 0.3361, 0], ["Cd", "2d", 0, 0.5, 0.5], ["Pu", "4h", 0, 0.1673, 0.5], ["S", "4i", 0.23, 0, 0.6971], ["S", "8j", 0.2367, 0.331, 0.7037]], "relaxed_in": "r²SCAN+rVV10", "starting_structure": "a calculated one from the Alexandria database"}, "ground_state": {"method": "r²SCAN+rVV10", "program": "dft", "energy_above_hull_meV_per_atom": 22, "magnetic_order": "antiferromagnetic"}, "notes_on_the_results": {"notes": ["Electrons: 5.42 mₑ along b, 64 normal to the ab plane and 95 along a, with a harmonic mean of 14.2. Their density-of-states mass, with all bands and valleys, is 8.76 mₑ. At the edge's own wavevector, the next band of its spin lies 0.16 eV higher. Among the states within 0.1 eV of the edge, that vertical distance falls to zero.", "Holes: 20.6 mₑ along b, 94 at 14° from [101] and 120 at 7° from [10−1], with a harmonic mean of 44.5. Their density-of-states mass, with all bands and valleys, is 10.8 mₑ. At the edge's own wavevector, the next band of its spin lies 0.06 eV lower. Among the states within 0.1 eV of the edge, that vertical distance falls to zero.", "The gap of these bands, 0.10 eV, is well under HSE06's, 0.42, so their edges may be other states than the real ones, or have other shapes.", "The remaining notes are on the crystal's structure and ground state.", "The ground state's moments on plutonium are the spins alone, without the orbital moments that spin–orbit coupling brings. The real moments on plutonium, and their order, may be quite different, or they may vanish.", "In its magnetic order, a distortion shifts atoms by up to 0.04 Å, which is averaged out in the structure that is given."], "on_the_method": {"known_error": "We have no test on magnets or on bands as narrow as its electrons' and holes', whose masses depend strongly on the functional, and whose real carriers often hop as small polarons."}}, "run_times": {"this_property": ["r²SCAN+rVV10 single point with band energies, 7 runs (48 atoms, 80 k-points, spin-polarised): from 13 min (bands at 15 k-points) to 33 min (bands at 160 k-points) on 16 vCPUs (Intel Xeon), summing to 3.0 h.", "BoltzTraP2, band interpolation and Boltzmann transport (48 atoms, 20 bands, 185 irreducible k-points): 4 s on 4 vCPUs (Intel Xeon).", "Together these used 47 vCPU-hours."]}}